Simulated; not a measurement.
{"formula": "MnIr3", "space_group": "Pm-3m", "property": "electric field gradients and quadrupole couplings", "method": {"name": "r²SCAN", "program": "dft", "known_error": "These runs use the DFT code's usual PAW data, as the ground state did."}, "notes": ["The gradients are for atoms at rest. Vzz is the tensor's principal value of largest size. A coupling is the size of eQVzz/h, for the isotope's tabulated quadrupole moment Q (Stone, IAEA, INDC(NDS)-0833, 2021).", "Spin–orbit coupling is left out, which can move the gradients at and beside Ir. In our tests it moved some heavy elements' by next to nothing, and Bi's in Bi₂Se₃ by over half.", "The remaining notes are on the crystal's structure and ground state.", "r²SCAN can give a metal moments that are too large, or that the real one lacks, and can choose the wrong order."], "caution": "Some of these results are doubtful; see the notes after them.", "values": {"sites": {"Mn": {"Vzz_1e21_V_per_m2": -1.5, "asymmetry": 0.0, "isotope": "55Mn", "quadrupole_coupling_size_MHz": 11.9, "highest_NQR_line_MHz": 3.58}, "Ir": {"Vzz_1e21_V_per_m2": -6.01, "asymmetry": 0.0, "Vzz_axis": "along ⟨100⟩", "isotope": "191Ir", "quadrupole_coupling_size_MHz": 119, "highest_NQR_line_MHz": 59.3}}}, "structure": {"cell": {"a": 3.819}, "sites": [["Mn", "1a", 0, 0, 0], ["Ir", "3c", 0, 0.5, 0.5]], "relaxed_in": "r²SCAN", "starting_structure": "a calculated one from the Open Quantum Materials Database"}, "ground_state": {"method": "r²SCAN", "program": "dft", "energy_above_hull_meV_per_atom": 29, "magnetic_order": "antiferromagnetic"}, "notes_on_the_results": {"notes": ["Among the atoms of Ir, Vzz lies along 3 different directions.", "By Löwdin's projections in the DFT code, Ir's d orbitals hold 7.95 electrons, and dxy + dx²−y² − (dxz + dyz)/2 − dz² is +0.10, with z along the axis of Vzz. These counts move charge from anions to cations, so they compare only between sites with like neighbours, and to about 0.03 electron. A positive imbalance makes Vzz more positive, but uneven p orbitals, which aren't counted, often outweigh it.", "The gradient at Ir is less sure than the known error says.", "At Mn, a coarser mesh of k-points may change the gradient by up to a quarter, or by 0.04 × 10²¹ V/m² where it is small.", "The gradients are those of the magnetic state, whose order, uneven filling of the orbitals or slight distortion can give a site a gradient or an asymmetry that the structure's symmetry forbids. Where it makes a site's atoms differ, the largest is given. Vzz runs from −6.01 to −2.57 at Ir. An NQR line leaves out the hyperfine field of that order, which would split it.", "The remaining notes are on the crystal's structure and ground state.", "Another structure of this formula, one built by analogy with a form of FeIr₃, in space group I4/mmm, lies 13 meV per atom below the crystal.", "In its magnetic order, a distortion strains the crystal by up to 0.6%, which is averaged out in the structure that is given."]}, "run_times": {"this_property": ["r²SCAN single point with electric field gradients (8 atoms, 3,388 k-points, spin-polarised): 34 s on 16 vCPUs (Intel Xeon).", "r²SCAN single point with electric field gradients on a coarser k-mesh as a check (8 atoms, 1,690 k-points, spin-polarised): 3.4 min on 4 vCPUs (Intel Xeon).", "r²SCAN single point (8 atoms, 810 k-points, spin-polarised): 32 s on 4 vCPUs (AMD EPYC).", "Together these used 25 vCPU-minutes."]}}